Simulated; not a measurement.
{"formula": "InTe3", "space_group": "Cmcm", "property": "electric field gradients and quadrupole couplings", "method": {"name": "r²SCAN+rVV10", "program": "dft", "known_error": "In our tests on 74 crystals, 83 quadrupole couplings of various elements lay typically 10% from the measured ones, and within 25% four times in five, though small ones can be far off."}, "notes": ["The gradients are for atoms at rest. Vzz is the tensor's principal value of largest size. A coupling is the size of eQVzz/h, for the isotope's tabulated quadrupole moment Q (Stone, IAEA, INDC(NDS)-0833, 2021). A site's number counts its element's sites in the structure's order.", "Spin–orbit coupling is left out, which can move the gradients at and beside In and Te. In our tests it moved some heavy elements' by next to nothing, and Bi's in Bi₂Se₃ by over half."], "caution": "Some of these results are doubtful; see the notes after them.", "values": {"sites": {"In": {"Vzz_1e21_V_per_m2": -11.0, "asymmetry": 0.02, "Vzz_axis": "along b (towards a neighbouring Te)", "isotope": "115In", "quadrupole_coupling_size_MHz": 206, "highest_NQR_line_MHz": 34.3}, "Te1": {"Vzz_1e21_V_per_m2": -23.8, "asymmetry": 0.06}, "Te2": {"Vzz_1e21_V_per_m2": 22.5, "asymmetry": 0.07}, "Te3": {"Vzz_1e21_V_per_m2": -46.7, "asymmetry": 0.01}}}, "structure": {"cell": {"a": 4.387, "b": 25.621, "c": 4.371}, "sites": [["In", "4c", 0, 0.1896, 0.25], ["Te", "4c", 0, 0.0746, 0.25], ["Te", "4c", 0, 0.3036, 0.25], ["Te", "4c", 0, 0.4332, 0.25]], "relaxed_in": "r²SCAN+rVV10", "starting_structure": "a calculated one from the Alexandria database"}, "ground_state": {"method": "r²SCAN+rVV10", "program": "dft", "energy_above_hull_meV_per_atom": 79, "magnetic_order": "none"}, "notes_on_the_results": {"notes": ["By Löwdin's projections, In's p orbital along the axis of Vzz holds 0.63 electrons, and the two across it 0.53 each on average. These counts move charge from anions to cations, so they compare only between sites with like neighbours, and to about 0.03 electron. In our tests an imbalance of under 0.2 electron followed the gradient poorly.", "At Te1, Te2 and Te3, a coarser mesh of k-points may change the gradient by up to a quarter, or by 0.04 × 10²¹ V/m² where it is small.", "The remaining notes are on the crystal's structure and ground state.", "The crystal's relaxation began in space group P2_1/m with 8 atoms in the primitive cell, and ended within 0.03 Å of the higher symmetry of space group Cmcm."]}, "run_times": {"this_property": ["r²SCAN+rVV10 single point with electric field gradients, 2 runs (8 atoms): 18 s (792 k-points) and 29 s (1,650 k-points) on 16 vCPUs (AMD EPYC).", "r²SCAN+rVV10 single point (8 atoms, 378 k-points): 14 s on 16 vCPUs (AMD EPYC).", "Together these used 16 vCPU-minutes."]}}